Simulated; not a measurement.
{"formula": "Zr3Pd2PtZn3", "space_group": "P-62m", "property": "plasma frequency and Fermi velocity", "method": {"name": "r²SCAN", "program": "The DFT code and BoltzTraP2 26.3.1", "known_error": "In our tests on 28 metals, its plasma frequencies missed the measured ones by 13% in the median and were mostly too high, most of all in the magnets Fe and FeSn, at 1.7 and 2.6 times the measured."}, "notes": ["BoltzTraP2 interpolated the bands from 294 irreducible k-points. The sums over the Fermi surface are at 300 K, without spin–orbit coupling. The plasma frequency is Drude's, unscreened. All electrons are taken to have one mean free path λ, which isn't calculated. Correlations that make electrons heavier are left out."], "values": {"plasma_frequency_eV": 3.47, "rms_fermi_velocity_1e5_m_per_s": 3.8, "resistivity_times_mean_free_path_1e-16_ohm_m2": 16.4, "lowest_plasma_frequency_eV": 2.83, "highest_plasma_frequency_eV": 4.48, "resistivity_times_mean_free_path_along_best_axis_1e-16_ohm_m2": 10.7, "resistivity_times_mean_free_path_along_worst_axis_1e-16_ohm_m2": 22.4}, "structure": {"cell": {"a": 7.155, "c": 3.514}, "sites": [["Zr", "3f", 0.3944, 0, 0], ["Pd", "2d", "1/3", "2/3", 0.5], ["Pt", "1a", 0, 0, 0], ["Zn", "3g", 0.7314, 0, 0.5]], "relaxed_in": "r²SCAN", "starting_structure": "a calculated one from the Open Quantum Materials Database"}, "ground_state": {"method": "r²SCAN", "program": "dft", "energy_above_hull_meV_per_atom": 35, "magnetic_order": "none"}, "notes_on_the_results": {"notes": ["The plasma frequency is 2.83 eV in the ab plane and 4.48 along c, with a root mean square of 3.47. On their own k-mesh, these sums have 0.55 states per eV and atom at the Fermi level.", "The resistivity times λ is 22.4 × 10⁻¹⁶ Ω m² in the ab plane and 10.7 along c, with a harmonic mean of 16.4."]}, "run_times": {"this_property": ["r²SCAN single point with band energies, 2 runs (9 atoms, 396 k-points): 23 s (bands at 56 k-points) and 30 s (bands at 120 k-points) on 4 vCPUs (AMD EPYC).", "r²SCAN single point with band energies, 3 runs (9 atoms, 396 k-points): from 15 s (bands at 294 k-points) to 21 s (bands at 320 k-points) on 16 vCPUs (AMD EPYC), summing to 56 s.", "BoltzTraP2, band interpolation and Boltzmann transport, 3 runs (9 atoms, 6 bands): from 4 s (294 irreducible k-points) to 5 s (120 irreducible k-points) on 4 vCPUs, summing to 14 s.", "Together these used 19 vCPU-minutes."]}}